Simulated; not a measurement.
{"formula": "Y2ScZrO", "space_group": "P4/mmm", "property": "magnetic ground state among collinear orders", "method": {"name": "r²SCAN", "program": "dft", "known_error": "On metals with no moment on V to Ni or in an f shell in our tests, it told rightly whether a magnet has a net moment or is an antiferromagnet in 4 of 7, gave moments to 7 of 18 that have no magnetic order, and made weak magnets' moments several times too large. Its competing phases and elements may have used any of our builds. Put on one zero, their energies agreed within 0.13 meV per atom in nine of ten, but about one magnetic run in fifty ended in another state."}, "notes": ["The moments are spins alone, and a site's is that within a sphere whose radius is about 0.4 of its atom's shortest bond."], "caution": "Some of these results are doubtful; see the notes after them.", "structure": {"cell": {"a": 4.917, "c": 4.466}, "sites": [["Y", "2e", 0, 0.5, 0.5], ["Sc", "1a", 0, 0, 0], ["Zr", "1c", 0.5, 0.5, 0], ["O", "1d", 0.5, 0.5, 0.5]], "relaxed_in": "r²SCAN", "starting_structure": "a calculated one from the Alexandria database"}, "values": {"magnetic_order": "antiferromagnetic", "kind_of_order_is_decided_in_this_method": false, "net_moment_μB_per_formula_unit": 0.0, "site_moments_μB": {"Sc": [0.23, -0.23]}, "list_of_orders": [{"order": "the ground state's order (spins opposed in all of the Sc–Sc pairs at 4.90 Å)", "energy_meV_per_magnetic_atom": -1.5}, {"order": "no moments", "energy_meV_per_magnetic_atom": 0}]}, "ground_state": {"method": "r²SCAN", "program": "dft", "energy_above_hull_meV_per_atom": 143}, "notes_on_the_results": {"notes": ["By their coarse meshes of k-points, the list's energies can be several meV off.", "The magnetic order is undecided, since the lowest states are too close to rank with confidence. The values are for one of them. Spins are parallel out to 4.47 Å, and opposed in all of the Sc–Sc pairs at 4.92 Å and in all at 6.64 Å. The spins form alternating (110) layers, 3.5 Å apart. Only some starts reach its moments, and DFT often gives such a metal moments that the real one lacks, so this one's may not be real.", "This is the lowest state found from eight collinear starts. The list's distances and energies, per Sc, are from rougher runs with fewer k-points, on the structure relaxed from parallel spins. With the two compared states relaxed and with the full k-points, this state lies 0.9 meV per Sc below the state without moments."]}}